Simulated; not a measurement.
{"material": "amorphous Hf₅₁Ti₂₇Si₂₂ oxide", "nominal_atomic_percent": {"Hf": 17.0, "O": 66.67, "Si": 7.33, "Ti": 9.0}, "how_its_cells_were_made": "The learned potential PET-MAD-S 1.6 cooled 6 melts of about 100 atoms (starting temperature 3800 to 4400 K) at 85 to 97 K/ps, with its pressure corrected to DFT's, to 45% of their starting temperature, and then to 300 K in a few ps. VASP, in r²SCAN+rVV10 without spin, then relaxed each glass's atoms and volume at 0 K. Springs kept the hot anions from pairing. So fast a quench leaves more disorder than a real glass has, and the composition may really crystallise or unmix.", "cell": "Number 5 of 6. One cell's values scatter about the glass's.", "atoms_in_the_cell": {"Hf": 17, "O": 68, "Si": 8, "Ti": 9}, "structure": {"method": "A learned potential's quench, last relaxed in r²SCAN+rVV10 by our DFT code.", "cubic_cell_side_angstrom": 10.609, "positions_angstrom": {"Hf": [[10.19, 2.98, 7.18], [3.97, 9.28, 3.63], [6.51, 7.33, 5.58], [3.57, 5.36, 2.07], [0.56, 8.68, 9.83], [5.22, 0.25, 6.74], [4.85, 5.72, 9.09], [0.94, 5.47, 9.05], [0.95, 1.8, 4.38], [9.3, 7.34, 3.33], [9.71, 10.45, 2.0], [3.27, 3.27, 8.14], [4.49, 0.1, 0.26], [2.86, 7.61, 6.75], [9.1, 3.05, 0.07], [8.8, 0.38, 9.09], [9.87, 7.82, 7.0]], "O": [[3.95, 4.55, 6.94], [6.83, 7.63, 1.32], [0.91, 6.91, 0.18], [2.64, 5.19, 4.01], [7.82, 3.16, 4.28], [3.44, 1.39, 7.3], [4.79, 8.68, 10.57], [1.31, 3.63, 8.06], [5.03, 10.48, 8.83], [6.37, 5.01, 7.95], [3.15, 10.35, 2.07], [9.24, 6.51, 1.33], [10.0, 5.13, 7.68], [6.66, 7.03, 9.38], [7.97, 1.07, 2.59], [3.53, 9.56, 6.5], [6.33, 5.22, 5.54], [4.28, 3.69, 1.32], [0.89, 1.45, 6.45], [1.78, 5.0, 1.43], [4.45, 6.92, 5.6], [10.45, 4.62, 0.01], [5.53, 10.01, 2.11], [7.54, 1.91, 9.51], [5.63, 1.59, 0.41], [1.79, 5.97, 6.26], [5.06, 5.17, 3.43], [10.01, 2.26, 9.03], [9.28, 6.97, 9.19], [4.23, 7.41, 8.23], [7.63, 6.87, 4.08], [0.98, 9.94, 0.76], [7.92, 4.39, 9.72], [8.15, 3.65, 7.1], [9.92, 9.41, 8.41], [6.19, 9.03, 7.02], [2.8, 2.4, 3.89], [0.97, 8.96, 6.2], [8.92, 1.01, 7.04], [10.24, 6.86, 5.15], [2.89, 5.13, 9.29], [0.15, 5.88, 2.97], [7.15, 0.4, 5.18], [1.15, 7.39, 8.23], [9.36, 0.93, 0.36], [1.86, 9.98, 8.69], [6.09, 2.12, 7.13], [1.93, 10.56, 4.52], [7.44, 9.47, 9.58], [4.96, 3.13, 5.11], [4.78, 6.15, 0.49], [7.08, 3.35, 1.62], [9.75, 0.74, 4.48], [5.83, 8.89, 4.35], [5.35, 1.95, 2.9], [0.12, 8.95, 3.38], [9.44, 8.94, 0.5], [8.91, 9.19, 5.85], [8.02, 6.92, 6.91], [8.28, 9.24, 2.91], [4.18, 7.62, 2.36], [2.46, 8.09, 4.38], [4.53, 0.52, 4.74], [4.94, 3.52, 9.3], [2.77, 1.23, 0.16], [0.31, 3.66, 5.16], [0.81, 1.17, 2.34], [9.5, 3.13, 2.11]], "Si": [[4.32, 2.02, 4.14], [0.3, 5.73, 1.27], [5.54, 2.75, 1.5], [1.92, 0.52, 1.33], [8.72, 0.18, 5.64], [1.2, 9.11, 4.57], [5.24, 7.61, 1.11], [8.1, 2.71, 2.77]], "Ti": [[4.29, 5.1, 5.02], [6.79, 3.54, 5.73], [5.92, 8.74, 8.84], [6.62, 3.17, 8.59], [2.07, 0.07, 7.1], [8.2, 7.6, 0.07], [0.92, 5.42, 4.78], [6.83, 10.25, 3.35], [8.19, 5.57, 8.25]]}}, "density": {"method": "The volume that VASP's r²SCAN+rVV10 gave after the learned potential's quench.", "known_error": "It was 4% from the measured density (root mean square) in 45 oxide glasses and dense films.", "g_per_cm3": 6.64}, "thermal_conductivity": {"method": "Calculated by the harmonic theory of Allen and Feldman, in r²SCAN+rVV10 without spin, by our plane-wave PAW DFT code. That relaxed the cell's atoms again at its volume, to 0.003 eV/Å, and found its force constants by perturbation theory, at 500 eV and Γ. They were interpolated to 4×4×4 wavevectors, with the long-ranged forces of the Born charges. A mode's diffusivity sums its couplings to the others by the heat flux, and we gave that sum's delta function a Gaussian's standard deviation of 1.2 meV, which is four spacings of the lower half of the modes. The modes have Bose–Einstein statistics, and the structure is frozen at every temperature. Anharmonicity, the long free paths of sound waves, any electrons' heat and a film's interfaces are left out.", "known_error": "It usually reads low, and it failed its check on films. For about 55 bulk oxide glasses at room temperature, it gave a median 0.8 of the measured value, and 0.65 to 1.1 for eight in ten. About a quarter of those were measured as diffusivities, which we multiplied by our own heat capacities. For 19 oxide and nitride films the median was 0.8 too, but that range was 0.5 to 1.6, and it predicted the changes between one laboratory's films no better than assuming none. In–Zn and In–Ga–Zn oxides read 0.45 to 0.75, and no oxide of Hf or Zr could be checked. Other temperatures are nearly unchecked, and the cold values can be much lower still, as Si₃N₄'s was at 100 K.", "at_300_k_w_per_m_k": 0.812, "along_x_y_and_z_at_300_k_w_per_m_k": [0.846, 0.78, 0.809], "by_temperature_w_per_m_k": {"100 K": 0.375, "150 K": 0.534, "200 K": 0.656, "250 K": 0.746, "300 K": 0.812, "400 K": 0.897, "500 K": 0.946, "600 K": 0.976}}, "dielectric_response": {"method": "Perturbation theory in r²SCAN+rVV10 by our DFT code, on a shifted 2×2×2 mesh, with the ions' part from the harmonic modes at Γ. One soft mode can dominate that part in a cell.", "known_error": "These weren't themselves checked against measurements. In 356 oxide cells both constants were a median 2% above those of a method in VASP, whose static constant erred by about 25% against measured oxides. That one was 1.6 to 1.8 times too high for five of nine films with much La or Zr, and only 0.4 to 0.6 of the four highest measured constants, those of Nb₂O₅, SrTa₂O₆, LaLuO₃ and a bismuth borate.", "electronic_dielectric_constant": 4.25, "static_dielectric_constant": 19.3, "mean_born_charges_e": {"Hf": 5.14, "O": -2.34, "Si": 3.68, "Ti": 4.67}}, "run_times": ["r²SCAN+rVV10 relaxation, perturbation theory with a field and Allen–Feldman sums in our DFT code (102 atoms): 689 s on 16 vCPUs (AMD EPYC)."]}